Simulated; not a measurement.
{"formula": "Tl2Hg2UI6", "space_group": "C2/m", "property": "altermagnetism and spin splitting", "method": {"name": "r²SCAN+rVV10", "program": "dft", "known_error": "Its classing of a given order agreed with a second analysis for all 137 antiferromagnets in our tests, so it is as sure as the calculated order and structure."}, "notes": ["The values leave out spin–orbit coupling.", "The remaining notes are on the crystal's structure and ground state.", "A partly filled 5f shell has several states in r²SCAN, and a calculation can end in one that is up to 0.1 eV per atom above the lowest, with another gap and another ranking of the magnetic orders.", "The moments on uranium are the spins alone, without the orbital moment, which opposes the spin and is usually as large or larger. The real moments on uranium, and their order, may be quite different, or they may vanish.", "r²SCAN puts the filled 5f levels of uranium too high and the empty ones too low, so the real gap may be much wider than r²SCAN's, as it was by 1.5 to 2 eV in our tests of three dioxides.", "r²SCAN+rVV10 can choose the wrong magnetic order, or give one to a crystal that really has none."], "caution": "The crystal's structure or ground state is in some doubt; see the notes after the results.", "values": {"is_altermagnet": false, "largest_spin_moment_within_a_sphere_μB": 2.11}, "structure": {"cell": {"a": 7.689, "b": 15.975, "c": 8.709, "beta": 119.07}, "sites": [["Tl", "4g", 0, 0.3218, 0], ["Hg", "4h", 0, 0.1792, 0.5], ["U", "2a", 0, 0, 0], ["I", "4i", 0.2204, 0, 0.7915], ["I", "8j", 0.2694, 0.1339, 0.241]], "relaxed_in": "r²SCAN+rVV10", "starting_structure": "a calculated one from the Alexandria database"}, "ground_state": {"method": "r²SCAN+rVV10", "program": "dft", "energy_above_hull_meV_per_atom": 108, "magnetic_order": "antiferromagnetic"}, "notes_on_the_results": {"notes": ["In the calculated order, spins are parallel out to 8.71 Å, and opposed in all of the U–U pairs at 8.86 Å and in all at 11.04 Å. The real crystal's pattern can be another.", "It isn't an altermagnet, since a translation takes one spin's atoms to the other's, which makes the two spins' bands the same at every k-point. None of the orders that were searched is one.", "The remaining notes are on the crystal's structure and ground state.", "The crystal's relaxation moved far from the starting structure.", "The crystal's strongest bonds, judged by their lengths, formed layers before its relaxation, and now form a three-dimensional network.", "The spins lie 7.7 Å or more apart and hardly couple, so they would be paramagnetic at all but the lowest temperatures.", "The ground state's band edges weren't searched for again with spin–orbit coupling, so its gap with that may be too wide."]}}